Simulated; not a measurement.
{"formula": "MnNi4Pt", "space_group": "Cmmm", "property": "relaxed structure and formation energy", "method": {"name": "r²SCAN", "program": "dft", "known_error": "On magnetic metals in our tests, it missed measured formation enthalpies by 0.08 eV per atom and volumes by 2% on average. Its competing phases and elements may have used any of our builds. Put on one zero, their energies agreed within 0.13 meV per atom in nine of ten, but about one magnetic run in fifty ended in another state."}, "notes": ["A learned potential took the relaxation's first steps, and DFT finished it. No distortion of lower symmetry was looked for, except any that an order of spins or orbitals brings, so the crystal may be unstable against one.", "The values with spin–orbit coupling rest on a further run, with no atom moved and the spins started along c. All the others leave it out.", "The hull is built from a list of measured and predicted phases of these elements, in the same method. Most of those were relaxed by a learned potential and then loosely by DFT, which in a few left the potential's cell as it was.", "In our tests the cohesive energies of 22 transition metals missed by 0.4 eV per atom on average, and a compound carries its elements' errors in proportion.", "The states at the Fermi level are averaged over about 0.1 eV.", "A label such as Ni1 counts that element's sites, in the structure's order.", "The formation energy is relative to antiferromagnetic δ-Mn (lower in r²SCAN than its usual form), ferromagnetic fcc Ni and fcc Pt.", "Our list of phases has no other structure of this formula, so none was compared.", "r²SCAN can give a metal moments that are too large, or that the real one lacks, and can choose the wrong order."], "structure": {"cell": {"a": 3.64, "b": 10.742, "c": 3.654}, "sites": [["Mn", "2a", 0, 0, 0], ["Ni", "4i", 0, 0.3275, 0], ["Ni", "4j", 0, 0.1745, 0.5], ["Pt", "2c", 0.5, 0, 0.5]], "relaxed_in": "r²SCAN", "before_relaxation": {"source": "a calculated one from the Alexandria database", "space_group": "Cmmm", "cell": {"a": 3.665, "b": 10.851, "c": 3.662}, "sites": [["Mn", "2a", 0, 0, 0], ["Ni", "4i", 0, 0.329, 0], ["Ni", "4j", 0, 0.1731, 0.5], ["Pt", "2c", 0.5, 0, 0.5]]}}, "values": {"formation_energy_eV_per_atom": -0.214, "energy_above_hull_meV_per_atom": 39, "cohesive_energy_eV_per_atom": 4.8, "band_gap_eV": 0.0, "states_at_fermi_level_per_eV_per_atom": 0.67, "unenhanced_sommerfeld_coefficient_mJ_per_K2_per_mol_of_atoms": 1.58, "density_g_per_cm3": 11.27, "volume_Å3_per_atom": 11.9, "magnetic_order": "ferromagnetic", "kind_of_order_is_decided_in_this_method": true, "net_moment_μB_per_formula_unit": 6.96, "formation_energy_with_spin_orbit_eV_per_atom": -0.21, "band_gap_with_spin_orbit_eV": 0.0, "states_at_fermi_level_with_spin_orbit_per_eV_per_atom": 0.67, "dimensions_of_bonding": 3, "is_polar": false, "nearest_neighbours_Å": {"Ni–Ni": 2.44, "Mn–Pt": 2.58}, "neighbours": {"Mn": "4 Pt at 2.58 Å and 8 Ni (4 at 2.60 and 4 at 2.62 Å) [cuboctahedron]", "Ni1": "8 Ni (2 at 2.46, 2 at 2.47 and 4 at 2.58 Å), 2 Mn at 2.60 Å and 2 Pt at 2.60 Å [cuboctahedron]", "Ni2": "8 Ni (2 at 2.44, 2 at 2.46 and 4 at 2.58 Å), 2 Pt at 2.61 Å and 2 Mn at 2.62 Å [cuboctahedron]", "Pt": "4 Mn at 2.58 Å and 8 Ni (4 at 2.60 and 4 at 2.61 Å) [cuboctahedron]"}, "shortest_distances_of_other_pairs_Å": {"Mn–Mn": 3.64, "Pt–Pt": 3.64}, "lowest_mixture_of_other_formulas": [{"formula": "Ni", "share_of_atoms": 0.667}, {"formula": "MnPt", "space_group": "P4/mmm", "share_of_atoms": 0.333, "formation_energy_eV_per_atom": -0.76, "structure_is_from": "the Materials Project"}], "energy_above_that_mixture_meV_per_atom": 39}, "run_times": {"relaxation_and_ground_state": ["The learned potential PET-OMat, first guess at the structure, which DFT may not use (6 atoms): 12 s on 4 vCPUs (AMD EPYC).", "r²SCAN single point, 6 runs (6 atoms, spin-polarised): from 9 s (160 k-points) to 25 s (1,200 k-points) on 4 vCPUs (AMD EPYC), summing to 93 s.", "r²SCAN single point, 6 runs (spin-polarised): from 8 s (12 atoms, 324 k-points, light settings) to 31 s (12 atoms, 640 k-points) on 16 vCPUs (AMD EPYC), summing to 2.1 min.", "r²SCAN relaxation, 5 runs (spin-polarised): from 10 s (6 atoms, 1,200 k-points, 5 steps) to 22 s (12 atoms, 294 k-points, 5 steps) on 16 vCPUs (AMD EPYC), summing to 78 s.", "r²SCAN single point, 2 runs (12 atoms, 324 k-points, spin-polarised, light settings): 23 to 29 s each on 16 vCPUs (AMD EPYC).", "r²SCAN single point with band energies (6 atoms, 1,200 k-points, bands at 485 k-points, spin-polarised): 20 s on 16 vCPUs (AMD EPYC).", "r²SCAN single point with density of states (6 atoms, 288 k-points, 2,304-point k-mesh for the density of states, spin-polarised): 12 s on 16 vCPUs (AMD EPYC).", "r²SCAN+SOC single point with density of states (6 atoms, 288 k-points, 2,304-point k-mesh for the density of states): 29 s on 16 vCPUs (AMD EPYC).", "Together these used 92 vCPU-minutes."]}}